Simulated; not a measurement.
{"material": "amorphous Al₃₈Nb₁₁Te₅₁ oxide", "family": "optical oxide films and glasses", "design": {"base": "Te", "second": "Al", "second_percent": 38, "third": "Nb", "third_percent": 11, "fourth": null, "fourth_percent": 0}, "nominal_atomic_percent": {"Al": 13.26, "Nb": 3.84, "O": 65.1, "Te": 17.8}, "method": "One cell of this glass, which learned potentials quenched from the melt and DFT then relaxed. One cell's values scatter about the glass's. Springs kept the hot anions from pairing. So fast a quench leaves more disorder than a real glass has, and the composition may really crystallise or unmix. VASP then calculated the cells in r²SCAN+rVV10 at one k-point, without spin. A cell counts as relaxed if no force is over 0.15 eV/Å. A learned potential proposes how the ions follow a strain or a field, and directions in which it slides are pinned. That can leave one cell's modulus a fifth too high. The moduli are Voigt's averages, an upper bound. Neighbours are counted within 1.32 times the cation's usual distance to its three nearest anions, and their means are over the cations. The mean bond length averages each kind of bond's median. The formation energy is from the elements' crystals and molecules, whose runs had their own cutoff and k-meshes, with no correction. The electrons' responses are plain r²SCAN's. The spectrum is of independent electrons on a finer mesh, with the empty bands raised by HSE06's shift. Tauc's line is fitted where α is 30,000 to 200,000 per cm, and no gap is given where it ends well below the cells' lowest transitions. The index is at 633 nm, from ε∞ in a finite field, with that spectrum's dispersion.", "check_against_measurements": {"summary": "Against measurements on dense films and bulk glasses of oxides and oxynitrides, this method's mean error, and its root-mean-square error in a change, were: density 1% low and 5% (45 cases); Young's modulus 18% low and 21% (29 cases); index 1% high and 3% (34 cases); dielectric constant κ 3% low and 37% (76 cases); Tauc gap 13% low and 23% (31 cases, and 1 with no value). Over amorphous materials of all sorts, they were 1% high and 2% for 50 bond lengths, and 1% high and 13% for 53 coordination numbers. No formation energy or thermal conductivity was compared.", "properties": {"density": {"bar": "met", "least_change_taken_as_resolved": "12%"}, "Young's modulus": {"bar": "missed, with an error in a change of 21% (23% among films), against a bar of 11% and 64% for predicting no change", "least_change_taken_as_resolved": "26%"}, "refractive index": {"bar": "missed, with an error in a change of 4.1% among films, against a bar of 3.5% and 19% for predicting no change", "least_change_taken_as_resolved": "7%"}, "dielectric constant κ": {"bar": "missed, with an error in a change of 37% (45% among films), against a bar of 15% and 90% for predicting no change", "least_change_taken_as_resolved": "57%"}, "Tauc gap": {"bar": "missed, with an error in a change of 23%, against a bar of 9% and 39% for predicting no change", "least_change_taken_as_resolved": "26%"}, "mean bond length": {"bar": "missed, with an error in a change of 2.7% among films, against a bar of 2% and 22% for predicting no change", "least_change_taken_as_resolved": "4%"}, "mean coordination number": {"bar": "missed, with an error in a change of 13% (15% among films), against a bar of 10% and 69% for predicting no change", "least_change_taken_as_resolved": "17%"}}}, "atoms_in_the_cell": {"Al": 13, "Nb": 3, "O": 63, "Te": 18}, "density_g_per_cm3": 4.543, "youngs_modulus_gpa": 53.413, "mean_coordination": 4.147, "mean_bond_length_angstrom": 1.869, "formation_energy_ev_per_atom": -1.995, "bulk_modulus_gpa": 32.148, "shear_modulus_gpa": 21.835, "failures": [], "structure_from_the_learned_potential": {"cubic_cell_side_angstrom": 11.197, "positions_angstrom": {"Al": [[7.058, 7.508, 6.868], [6.823, 1.115, 7.35], [1.533, 3.54, 4.694], [0.799, 8.928, 7.094], [0.893, 3.331, 10.687], [5.09, 0.456, 9.835], [5.286, 4.786, 7.248], [4.607, 5.1, 4.482], [11.124, 10.735, 2.796], [6.059, 5.686, 9.571], [8.886, 2.938, 0.597], [9.002, 2.134, 3.24], [6.349, 2.931, 9.965]], "Nb": [[6.57, 5.302, 1.558], [9.558, 10.728, 8.8], [1.428, 8.241, 10.34]], "O": [[7.48, 2.805, 3.891], [7.766, 6.603, 2.452], [11.092, 8.08, 0.326], [5.636, 4.662, 2.986], [7.755, 2.48, 6.737], [10.089, 1.133, 9.492], [0.559, 8.156, 8.722], [9.23, 9.355, 10.123], [1.44, 10.163, 10.689], [8.133, 0.013, 7.774], [3.749, 6.409, 3.534], [4.296, 1.136, 3.193], [1.634, 6.192, 10.109], [0.663, 10.958, 4.565], [7.466, 6.525, 10.288], [9.943, 0.666, 3.624], [3.871, 3.679, 7.635], [8.081, 2.748, 10.213], [3.456, 1.06, 9.498], [1.157, 4.325, 0.991], [5.844, 1.512, 11.193], [8.491, 7.759, 7.895], [5.906, 8.181, 3.677], [10.11, 3.013, 2.083], [0.599, 4.737, 3.703], [2.83, 7.556, 0.615], [6.03, 6.445, 7.815], [10.736, 9.002, 3.026], [1.027, 2.132, 5.739], [2.475, 9.019, 4.131], [10.244, 3.586, 10.764], [2.136, 10.097, 6.736], [5.761, 0.541, 6.128], [2.64, 3.521, 10.097], [8.169, 1.597, 1.649], [1.451, 4.69, 6.08], [5.966, 1.607, 8.776], [1.722, 7.434, 6.398], [6.215, 4.177, 8.665], [1.543, 10.941, 2.132], [9.831, 6.714, 4.061], [5.515, 10.188, 8.841], [3.161, 8.652, 9.336], [1.7, 2.344, 3.248], [5.319, 6.857, 1.235], [3.395, 3.776, 4.334], [10.891, 10.309, 7.663], [4.567, 10.355, 11.18], [7.443, 10.268, 0.65], [8.128, 4.347, 1.307], [10.855, 8.65, 5.715], [10.222, 10.731, 1.197], [0.493, 3.357, 8.882], [9.818, 2.805, 4.815], [0.917, 1.651, 0.062], [9.196, 5.087, 8.475], [5.894, 4.443, 11.102], [7.466, 6.64, 5.358], [4.342, 6.156, 9.742], [5.919, 4.303, 5.634], [4.073, 5.773, 6.153], [6.758, 9.103, 6.184], [7.207, 10.776, 3.828]], "Te": [[0.32, 7.72, 4.241], [9.728, 3.102, 8.905], [4.352, 7.897, 2.585], [2.212, 0.379, 0.499], [5.834, 10.248, 4.978], [9.451, 9.095, 0.833], [9.126, 6.765, 9.35], [2.388, 5.868, 7.147], [4.902, 8.856, 10.021], [6.584, 0.437, 1.559], [7.852, 3.813, 5.429], [10.89, 4.794, 2.101], [3.454, 2.672, 2.678], [10.639, 1.143, 5.481], [2.666, 2.472, 8.454], [3.151, 5.717, 11.152], [8.091, 7.713, 3.934], [2.537, 10.666, 4.999]]}}, "structure_relaxed_by_dft": {"cubic_cell_side_angstrom": 11.287, "positions_angstrom": {"Al": [[7.07, 7.536, 6.912], [6.875, 1.099, 7.424], [1.58, 3.584, 4.668], [0.824, 8.966, 7.135], [0.887, 3.337, 10.751], [5.159, 0.467, 9.943], [5.324, 4.775, 7.319], [4.684, 5.105, 4.545], [11.18, 10.819, 2.849], [6.094, 5.698, 9.645], [8.948, 2.97, 0.61], [9.068, 2.177, 3.265], [6.421, 2.946, 10.061]], "Nb": [[6.62, 5.326, 1.584], [9.645, 10.824, 8.805], [1.453, 8.327, 10.418]], "O": [[7.545, 2.856, 3.918], [7.803, 6.614, 2.514], [11.179, 8.202, 0.305], [5.691, 4.677, 3.017], [7.767, 2.46, 6.744], [10.176, 1.152, 9.487], [0.61, 8.254, 8.79], [9.324, 9.522, 10.198], [1.449, 10.258, 10.813], [8.196, 11.277, 7.8], [3.897, 6.481, 3.658], [4.387, 1.194, 3.254], [1.658, 6.271, 10.175], [0.637, 11.064, 4.613], [7.495, 6.565, 10.345], [10.03, 0.715, 3.657], [3.923, 3.633, 7.702], [8.149, 2.764, 10.318], [3.551, 1.132, 9.595], [1.135, 4.344, 0.955], [5.92, 1.515, 0.029], [8.506, 7.789, 7.952], [6.015, 8.316, 3.618], [10.176, 3.057, 2.095], [0.625, 4.741, 3.651], [2.872, 7.628, 0.58], [6.087, 6.425, 7.867], [10.82, 9.078, 3.084], [1.007, 2.199, 5.703], [2.342, 9.076, 4.141], [10.315, 3.58, 10.852], [2.12, 10.168, 6.745], [5.754, 0.496, 6.263], [2.627, 3.55, 10.148], [8.228, 1.637, 1.677], [1.491, 4.788, 6.013], [6.08, 1.592, 8.89], [1.847, 7.509, 6.487], [6.232, 4.173, 8.755], [1.499, 11.065, 2.161], [9.901, 6.77, 4.061], [5.559, 10.269, 8.963], [3.193, 8.773, 9.436], [1.782, 2.377, 3.233], [5.359, 6.885, 1.274], [3.452, 3.806, 4.342], [10.951, 10.334, 7.665], [4.607, 10.464, 11.286], [7.514, 10.404, 0.666], [8.191, 4.391, 1.3], [10.979, 8.617, 5.768], [10.282, 10.813, 1.251], [0.448, 3.403, 8.952], [9.859, 2.839, 4.851], [0.913, 1.65, 0.035], [9.239, 5.136, 8.584], [5.957, 4.47, 11.2], [7.503, 6.708, 5.375], [4.385, 6.207, 9.836], [5.974, 4.314, 5.692], [4.106, 5.753, 6.234], [6.69, 9.126, 6.267], [7.282, 10.888, 4.017]], "Te": [[0.315, 7.773, 4.238], [9.803, 3.13, 8.994], [4.449, 7.928, 2.635], [2.178, 0.385, 0.535], [5.862, 10.34, 5.066], [9.536, 9.199, 0.793], [9.142, 6.816, 9.412], [2.407, 5.888, 7.167], [4.92, 8.964, 10.141], [6.657, 0.468, 1.577], [7.903, 3.815, 5.484], [10.986, 4.811, 2.077], [3.542, 2.706, 2.699], [10.722, 1.204, 5.499], [2.714, 2.479, 8.548], [3.167, 5.804, 11.22], [8.172, 7.75, 3.957], [2.5, 10.71, 5.009]]}}, "run_times": ["melt and quench on the learned potential PET-MAD-S 1.6 (with VASP's single points, to correct its pressure), 6 runs (97 to 103 atoms): 7,040 to 8,413 s each on 4 vCPUs (AMD EPYC).", "r²SCAN+rVV10 relaxation in VASP, 6 runs (97 to 103 atoms): 394 to 652 s each on 16 vCPUs (AMD EPYC, Intel Xeon).", "r²SCAN response to a field in VASP, 4 runs (98 to 103 atoms): 897 to 2,662 s each on 16 vCPUs (AMD EPYC, Intel Xeon).", "r²SCAN+rVV10 force constants in VASP, 4 runs (98 to 103 atoms): 694 to 852 s each on 16 vCPUs (AMD EPYC).", "r²SCAN+rVV10 elastic constants in VASP, 6 runs (97 to 103 atoms): 616 to 1,118 s each on 16 vCPUs (AMD EPYC, Intel Xeon).", "HSE06 levels in VASP, 4 runs (98 to 103 atoms): 165 to 258 s each on 16 vCPUs (AMD EPYC, Intel Xeon).", "r²SCAN optical spectrum in VASP, 4 runs (98 to 103 atoms): 518 to 985 s each on 16 vCPUs (AMD EPYC, Intel Xeon)."]}